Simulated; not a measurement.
{"formula": "Cs3ZnI5", "space_group": "Pnma", "property": "refractive index and optical absorption", "method": {"name": "r²SCAN+rVV10 by independent particles, moved to HSE06's gap, without excitons, local fields, phonons or spin–orbit coupling", "program": "dft", "known_error": "In our tests on 54 crystals with direct gaps over 1.2 eV, it missed the refractive index measured below the gap by 3% on average, while Abbe numbers were about a quarter too high, and absorption near the edge was often only half the measured."}, "notes": ["If p, d or f levels of I form a band edge, spin–orbit coupling mixes them, which can shrink the spread between polarisations.", "The onsets rest on HSE06's gap, which is too narrow in such halides, and leave out excitons, which lower a real edge and so take back part of that error. In our tests on five, that gap lay from 1.5 eV under the measured edge of absorption to 0.3 above it.", "The remaining notes are on the crystal's structure and ground state.", "The gap of a halide in r²SCAN+rVV10 is typically 25 to 35% too narrow, by our tests.", "With spin–orbit coupling a gap in r²SCAN+rVV10 is usually too narrow, so it needn't be nearer the real one than the gap without."], "caution": "Some of these results are doubtful; see the notes after them.", "structure": {"cell": {"a": 9.877, "b": 11.583, "c": 14.497}, "sites": [["Cs", "4c", 0.0843, 0.25, 0.0478], ["Cs", "8d", 0.0774, 0.0123, 0.3269], ["Zn", "4c", 0.1865, 0.25, 0.6055], ["I", "4c", 0.1374, 0.25, 0.7824], ["I", "4c", 0.325, 0.25, 0.2642], ["I", "4c", 0.4638, 0.25, 0.9923], ["I", "8d", 0.1904, 0.5588, 0.0625]], "relaxed_in": "r²SCAN+rVV10", "starting_structure": "a measured one from the Crystallography Open Database"}, "values": {"refractive_index_at_long_wavelengths": 1.85, "electronic_permittivity": 3.41, "refractive_index_at_589_nm": 1.9, "refractive_index_at_589_nm_by_polarisation": {"along a": 1.89, "along b": 1.91, "along c": 1.9}, "birefringence_at_long_wavelengths": 0.02, "birefringence_at_589_nm": 0.021, "abbe_number": 25, "onset_of_direct_absorption_at_1_per_μm_eV": 4.39, "onset_above_band_gap_eV": 0.12, "onset_of_direct_absorption_at_10_per_μm_eV": 4.86, "direct_absorption_at_589_nm_per_μm": 0, "efficiency_of_an_ideal_solar_cell_0.5_μm_thick_by_direct_absorption_percent": 0.0}, "measured": ["The measured optical gap is 4.33 eV, from a Tauc plot, at an unstated temperature, by diffuse reflectance, on crystals, taken here to be of the form with space group Pnma (Babu et al., ACS Applied Materials & Interfaces, 2023).", "A measured optical gap includes the effect of vibrations, which usually narrow it, by as much as 1 eV in the widest gaps. The exciton's binding lowers it too, and only some calculations include that. It can lie above a calculated one where the gap is indirect or forbidden, or where it is read from a Tauc plot, which depends on the kind of transition that is assumed."], "ground_state": {"method": "r²SCAN+rVV10", "program": "dft", "energy_above_hull_meV_per_atom": 0, "magnetic_order": "none"}, "notes_on_the_results": {"notes": ["Every transition is moved up by 0.58 eV, which makes the least direct gap 4.27 eV, as in HSE06. That is also its band gap.", "The transition across r²SCAN+rVV10's least direct gap, at Γ, is allowed: its Kane energy 2|p|²/m is 1.04 eV, as a mean over polarisations (0.00 along a, 0.00 along b and 3.1 along c). Another strong transition lies only 0.11 eV higher, and isn't counted.", "Some polarisation reaches 1 per μm at 4.29 eV, and at 4.60 eV all of them do, a spread of 0.31 eV. By axis, it is first reached at 4.40 eV along a, 4.60 eV along b and 4.29 eV along c.", "Up to 11 eV, the mean ε₂, smoothed by 0.1 eV, has peaks of 1.5 at 5.3 eV and 7.3 at 6.7 eV.", "Spin–orbit coupling, which is left out, narrows the least direct gap by 0.28 eV, and may move the onsets by as much.", "The remaining notes are on the crystal's structure and ground state.", "Learned potentials relaxed some other structures of this formula and put them higher, and DFT didn't calculate them, so one may still be lower.", "The ground state's band edges weren't searched for again with spin–orbit coupling, so its gap with that may be too wide."]}, "run_times": {"this_property": ["HSE06 single point with band energies (36 atoms, 4 k-points, bands at 6 k-points): 2.9 min on 32 vCPUs (Intel Xeon).", "r²SCAN+rVV10 single point with independent-particle optics (36 atoms, 12 k-points, 517 bands, k·p interpolation between the k-points): 3.3 min on 16 vCPUs (Intel Xeon).", "r²SCAN+rVV10 single point with independent-particle optics (36 atoms, 12 k-points, 1 k-point for the optics, 119 empty bands): 45 s on 16 vCPUs (AMD EPYC).", "Together these used 2.6 vCPU-hours."]}}